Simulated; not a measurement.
{"formula": "Tl2PbAuBr6", "space_group": "P-1", "property": "magnetic ground state among collinear orders", "method": {"name": "r²SCAN+rVV10", "program": "dft", "known_error": "On insulators without a U in our tests, it told rightly whether a magnet has a net moment or is an antiferromagnet in 124 of 135, missed measured ordered moments by 0.4 μB on average, and gave an order to 9 of 22 that really have none. Its competing phases and elements may have used any of our builds. Put on one zero, their energies agreed within 0.13 meV per atom in nine of ten, but about one magnetic run in fifty ended in another state."}, "notes": ["The moments are spins alone, and a site's is that within a sphere whose radius is about 0.4 of its atom's shortest bond.", "A label such as Br3 counts that element's sites, in the structure's order.", "The values with spin–orbit coupling rest on a further run, with no atom moved and the spins started along c. All the others leave it out.", "Without spin–orbit coupling, the gap in r²SCAN+rVV10 of a compound of Pb, Bi or Po can be far wider than the real one, as it is in PbTe and Bi₂Te₃."], "caution": "Some of these results are doubtful; see the notes after them.", "values": {"magnetic_order": "antiferromagnetic", "kind_of_order_is_decided_in_this_method": true, "net_moment_μB_per_formula_unit": 0.0, "site_moments_μB": {"Au": [0.27, -0.27], "Br3": [0.07, -0.07], "Br2": [0.06, -0.06]}, "with_spin_orbit": {"sizes_of_spin_moments_μB": {"Au": 0.26}}, "without_it_on_the_same_k_points": {"sizes_of_spin_moments_μB": {"Au": 0.27}}, "list_of_orders": [{"order": "the ground state's order (spins opposed in none of the Au–Au pairs at 7.05 Å, all at 7.80 Å and all at 7.83 Å)", "energy_meV_per_magnetic_atom": -10.3}, {"order": "spins opposed in none of the Au–Au pairs at 7.05 Å, none at 7.80 Å and all at 7.83 Å", "energy_meV_per_magnetic_atom": -10.1}, {"order": "no moments", "energy_meV_per_magnetic_atom": 0}]}, "structure": {"cell": {"a": 7.081, "b": 7.801, "c": 7.88, "alpha": 116.15, "beta": 116.41, "gamma": 92.61}, "sites": [["Tl", "2i", 0.2526, 0.7855, 0.5125], ["Pb", "1a", 0, 0, 0], ["Au", "1e", 0.5, 0.5, 0], ["Br", "2i", 0.2155, 0.1797, 0.4819], ["Br", "2i", 0.2235, 0.3812, 0.0739], ["Br", "2i", 0.3341, 0.7901, 0.9859]], "relaxed_in": "r²SCAN+rVV10", "starting_structure": "a calculated one from the Alexandria database"}, "ground_state": {"method": "r²SCAN+rVV10", "program": "dft", "energy_above_hull_meV_per_atom": 93}, "notes_on_the_results": {"notes": ["By their coarse meshes of k-points, the list's energies can be several meV off.", "The crystal's relaxation began in space group P1 with 10 atoms in the primitive cell, and ended within 0.03 Å of the higher symmetry of space group P-1.", "Spins are parallel out to 7.08 Å, and opposed in all of the Au–Au pairs at 7.80 Å and in all at 7.88 Å. The spins form alternating (0 1 −1) layers, 6.4 Å apart.", "This is the lowest state found from 14 collinear starts. The list's distances and energies, per Au, are from rougher runs with fewer k-points, on the structure relaxed from parallel spins. With the two compared states relaxed and with the full k-points, this state lies 21 meV per Au below the state without moments.", "This order ends lower than in the list, after a relaxation that strains the crystal by up to 1.1% and shifts atoms by up to 0.07 Å."]}}